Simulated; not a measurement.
{"formula": "NdMnSi", "space_group": "P4/nmm", "property": "Bader charges", "method": {"name": "r²SCAN, with Bader's analysis of the density", "program": "our DFT code", "known_error": "In our tests on ten compounds of lanthanides with 4f in the core, our DFT code's charge on the lanthanide was 0.03 to 0.08 e higher than VASP's, and no other element's differed by more."}, "notes": ["A Bader charge is not an oxidation state: in a salt it's usually smaller, and in an alloy it also counts how the atoms share the space.", "Our own script averages the atoms' charges, and gives any maximum of the density on a bond between two like atoms of a non-metal or metalloid to those atoms.", "Electrons between the atoms, as in an electride, count as an atom's unless the density has a maximum there.", "The remaining notes are on the crystal's structure and ground state.", "Nd is calculated as trivalent, with its 4f electrons held in the core, so their moment and levels are left out. Its PAW file is pslibrary's, regenerated with an added f projector that was set by agreement with VASP.", "r²SCAN can give a metal moments that are too large, or that the real one lacks, and can choose the wrong order.", "r²SCAN's large moments on Mn made several metals' volumes over 5% too large in our tests."], "structure": {"origin_choice": 2, "cell": {"a": 4.138, "c": 7.351}, "sites": [["Nd", "2c", 0.25, 0.25, 0.3395], ["Mn", "2a", 0.75, 0.25, 0], ["Si", "2c", 0.25, 0.25, 0.7933]], "relaxed_in": "r²SCAN", "starting_structure": "a calculated one from the Materials Project"}, "values": {"mean_charges_e": {"Nd": 1.23, "Mn": 0.35, "Si": -1.58}, "mean_basin_volumes_Å3": {"Nd": 23.0, "Mn": 14.1, "Si": 25.8}}, "ground_state": {"method": "r²SCAN", "program": "our DFT code", "energy_above_hull_meV_per_atom": 0, "magnetic_order_without_4f_moments": "ferrimagnetic"}, "run_times": {"this_property": ["Our DFT code, r²SCAN single point with Bader charges (12 atoms, 392 k-points, spin-polarised): 35 s on 16 vCPUs (AMD EPYC)."]}}